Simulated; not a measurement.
{"formula": "YScIr", "space_group": "Pnma", "property": "electric field gradients and quadrupole couplings", "method": {"name": "r²SCAN", "program": "dft", "known_error": "These runs use's own PAW data, which differ from the ground state's."}, "notes": ["The gradients are for atoms at rest. Vzz is the tensor's principal value of largest size. A coupling is the size of eQVzz/h, for the isotope's tabulated quadrupole moment Q (Stone, IAEA, INDC(NDS)-0833, 2021).", "Spin–orbit coupling is left out, which can move the gradients at and beside Ir. In our tests it moved some heavy elements' by next to nothing, and Bi's in Bi₂Se₃ by over half."], "caution": "Some of these results are doubtful; see the notes after them.", "structure": {"cell": {"a": 7.097, "b": 4.211, "c": 8.822}, "sites": [["Y", "4c", 0.0127, 0.25, 0.1732], ["Sc", "4c", 0.1414, 0.25, 0.5642], ["Ir", "4c", 0.263, 0.25, 0.8955]], "relaxed_in": "r²SCAN", "starting_structure": "a guess, made by putting other elements into another crystal's structure, and relaxing or resizing it with learned potentials"}, "values": {"sites": {"Y": {"Vzz_1e21_V_per_m2": -1.08, "asymmetry": 0.5}, "Sc": {"Vzz_1e21_V_per_m2": 1.15, "asymmetry": 0.8, "isotope": "45Sc", "quadrupole_coupling_size_MHz": 6.14, "highest_NQR_line_MHz": 1.23}, "Ir": {"Vzz_1e21_V_per_m2": -33.0, "asymmetry": 0.12, "Vzz_axis": "at 60° to its shortest bond (to Sc)", "isotope": "191Ir", "quadrupole_coupling_size_MHz": 650, "highest_NQR_line_MHz": 326}}}, "ground_state": {"method": "r²SCAN", "program": "dft", "energy_above_hull_meV_per_atom": 0, "magnetic_order": "none"}, "notes_on_the_results": {"notes": ["Among the atoms of Ir, Vzz lies along 2 different directions.", "By Löwdin's projections in the DFT code, Ir's d orbitals hold 8.19 electrons, and dxy + dx²−y² − (dxz + dyz)/2 − dz² is +0.01, with z along the axis of Vzz. These counts move charge from anions to cations, so they compare only between sites with like neighbours, and to about 0.03 electron. A positive imbalance makes Vzz more positive, but uneven p orbitals, which aren't counted, often outweigh it.", "The gradient at Ir is less sure than the known error says.", "At Y and Sc, a coarser mesh of k-points may change the gradient by up to a quarter, or by 0.04 × 10²¹ V/m² where it is small.", "The remaining notes are on the crystal's structure and ground state.", "Learned potentials relaxed some other structures of this formula and put them higher, and DFT didn't calculate them, so one may still be lower."]}, "run_times": {"this_property": ["r²SCAN single point with electric field gradients (12 atoms, 756 k-points): 45 s on 4 vCPUs (Intel Xeon).", "r²SCAN single point with electric field gradients on a coarser k-mesh as a check (12 atoms, 320 k-points): 62 s on 4 vCPUs (Intel Xeon).", "r²SCAN single point (12 atoms, 320 k-points): 50 s on 4 vCPUs (AMD EPYC).", "Together these used 10 vCPU-minutes."]}}